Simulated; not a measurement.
{"what": "The least recoil energy that knocks C off a surface, as in sputtering and in the ion step of plasma atomic layer etching", "surface": "4H-SiC(0001), with one H on each top Si atom", "kick": "It's given to the C atom, along the outward normal.", "series": "Other records change the material, its ending, the modifier, its coverage, the kicked atoms or the angle.", "method": "Born–Oppenheimer molecular dynamics in plane-wave PAW DFT, with r²SCAN in VASP, a cutoff of 400 eV and no dipole correction. It has a shifted 2×2 mesh, Gaussian smearing of 0.08 eV, whose free energy it follows, and the PAW files C, H and Si.", "search": "The kicked atoms are given one common velocity, and the rest start still, at 0 K. Velocity Verlet moves them on VASP's forces, with no thermostat and a time step that keeps each move under about 0.1 Å. As bonds stretch, the electrons are solved again from spin-polarised starts, and a lower state is taken. A trial near the threshold then goes back to about where that state became the lower. The energy that it still gains is added to the outward motion of the kicked atoms and their ligands. A trial ends once the leading atom has turned back, or has come clear, with whatever it carries, by 2.5 Å more than the covalent radii's sum and at least 4 Å, or by 0.8 Å less once it's over the whole slab and pulled by under 0.2 eV/Å. One that does neither in 1.6 ps or 700 steps, or that nears the slab's next image, counts as not leaving. One that is clear counts as leaving if it has energy to spare. That is its kinetic energy along the normal, less the binding that remains and the numerical drift of the total energy, of which a hot molecule, or one with atoms that weren't kicked, is charged only its rise's share. The binding comes from the slab and the fragment calculated apart, each neutral and as it stands. Kicks are tried until one that takes it off and one that doesn't lie within 6%. That assumes that a stronger kick never does less, which can fail where the atom runs into others or can take them with it. Where that seemed likely, a weaker kick was tried too.", "limits": "This is one site and one direction, and counts only the first flight. What leaves is taken to be neutral, and the electrons stay in their lowest state that was found. Their total spin is free to change, which a real flight may be too quick for, and would then cost more. There are no vibrations, which would spread the threshold, and no spin–orbit coupling, which would lower it for a heavy open-shell atom. It isn't the ion energy at which sputtering begins, since an ion passes on only part of its energy, and that has to be turned outwards.", "check_against_measurements": "Three thresholds in r²SCAN were checked against electron-beam damage. A threshold's largest part is the energy to free an atom, which was checked by 24 elements' cohesive energies, without zero-point or spin–orbit terms. In r²SCAN those are a mean of 0.36 eV (6%) off, and the differences between elements 0.51 eV (25%), of which 94% have the right sign. The three thresholds meet the marks that were set beforehand, and those differences miss theirs, of 20%. Neither check has a surface of this sort, so it's unchecked.", "slab": "C₄₈H₂₄Si₄₈, over 98 Å². The slab was cut from the bulk crystal, with 4 bilayers and an H-capped back. The lowest bilayer and its H are held. It ends on a hexagonally stacked bilayer, which is one of this polytype's two sorts of terrace. Its lattice is r²SCAN+rVV10's, from our DFT code. Its free atoms were relaxed in r²SCAN in VASP, to a largest force of 0.01 eV/Å.", "threshold_in_r²SCAN": {"eV": 19.3, "between_eV": [18.82, 19.71], "found": "as the middle of those two kicks, to within 2.3%", "the_C_leaves_just_above_it_as": "C", "ratio_to_the_frozen_removal_energy": 1.46}, "the_kicked_atoms": {"about": "In r²SCAN, before the kick. Bonds are judged by distance, up to 1.25 times the covalent radii's sum, but none is counted between a compound's cations, and only one for an H on a non-metal. Bader's charges scatter by about 0.1 e between like atoms, and divide a bond between the host's own atoms unreliably.", "kicked_mass_Da": 12.0, "depth_of_the_C_under_the_highest_atom_Å": 2.1, "bonds_to_the_rest_Å": {"C–Si": [1.88, 1.88, 1.88, 1.9]}, "Bader_charges_e": {"the_kicked_C": -2.73, "mean_of_the_atoms_that_hold_it": {"Si": 2.7}}, "the_slab's_gap_on_these_k_points_eV": 3.14}, "frozen_removal_energy": {"about": "The energy to take the kicked atoms far away with every atom frozen, theirs and the slab's, as single points on the r²SCAN structure. The slab and the free atoms are each neutral, and each the lowest that a few starting spins led to. The other methods start from r²SCAN's electronic states, and only rVV10 has long-range dispersion. Nothing relaxes, so it's more than a desorption energy.", "eV": {"r²SCAN": 13.23, "r²SCAN+rVV10": 13.32, "PBEsol": 13.35, "RPBE": 12.4, "HSE06": 13.4}, "the_methods": "agree that it costs energy", "spread_eV": 1.0, "spread_%_of_r²SCAN's": 7.6, "moments_in_r²SCAN_μB": {"free C": 2, "the slab that is left": 2.0}}, "trials_in_r²SCAN": [{"kick_eV": 18.82, "outcome": "the C turned back", "after_fs": 107, "steps_calculated": 107, "highest_rise_Å": 4.36, "gained_by_changes_of_spin_state_eV": 0.01, "drift_of_the_total_energy_%_of_the_kick": -1.2}, {"kick_eV": 19.71, "outcome": "C leaves", "after_fs": 75, "steps_calculated": 84, "highest_rise_Å": 5.18, "kinetic_energy_along_the_normal_eV": 0.63, "binding_that_remains_eV": 0.2, "spare_eV": 0.53, "gained_by_changes_of_spin_state_eV": 0.02, "drift_of_the_total_energy_%_of_the_kick": -0.5}, {"kick_eV": 20.62, "outcome": "C leaves", "after_fs": 59, "steps_calculated": 74, "highest_rise_Å": 5.25, "kinetic_energy_along_the_normal_eV": 1.92, "binding_that_remains_eV": 0.29, "spare_eV": 1.6, "gained_by_changes_of_spin_state_eV": 0.17, "drift_of_the_total_energy_%_of_the_kick": 0.2}, {"kick_eV": 23.52, "outcome": "C leaves", "after_fs": 43, "steps_calculated": 62, "highest_rise_Å": 5.21, "kinetic_energy_along_the_normal_eV": 5.23, "binding_that_remains_eV": 0.28, "spare_eV": 4.93, "gained_by_changes_of_spin_state_eV": 0.2, "drift_of_the_total_energy_%_of_the_kick": 0.1}], "the_slowest_flight_that_left": {"about": "In r²SCAN, after the kick of 19.71 eV. The rise, the kinetic energy and the pull are along the normal, for the centre of mass of the kicked atoms with any ligands that hung on them, less any that have broken away. Their moment is that within the PAW spheres, which hold only part of it.", "columns": ["fs", "rise_Å", "kinetic_energy_eV", "the_cell's_potential_energy_eV", "pull_back_eV_per_Å", "moment_μB"], "rows": [[3.08, 0.54, 17.67, 2.03, 5.66, 0.0], [6.42, 1.07, 14.51, 4.78, 6.35, 0.0], [9.5, 1.52, 11.32, 7.03, 7.9, 0.23], [13.89, 2.05, 7.44, 9.49, 4.91, 0.46], [18.87, 2.54, 5.03, 12.12, 4.65, 0.5], [25.56, 3.07, 2.9, 14.71, 3.28, 0.77], [33.01, 3.52, 1.77, 14.4, 1.76, 0.96], [43.8, 4.04, 1.29, 15.38, 0.49, 1.09], [55.57, 4.53, 0.85, 17.61, 1.08, 1.11], [69.99, 5.02, 0.66, 17.04, 0.2, 1.07]], "hardest_pull_eV_per_Å": 8.22, "at_a_rise_of_Å": 1.78, "as_C_comes_clear": {"angle_from_the_normal_deg": 5, "kinetic_energy_of_its_sideways_motion_eV": 0.01, "kinetic_energy_of_the_slab_eV": 2.46, "largest_move_of_an_atom_of_the_slab_Å": 1.34}}, "least_energy_of_a_particle_that_could_give_the_kick": {"about": "By the kinematics of one elastic head-on collision, from the r²SCAN threshold. They hold only for one direct hit from behind the atom, as by an electron that has crossed a thin foil, and aren't thresholds for a plasma's ions.", "an_ion_eV": {"He": 25.7, "Ne": 20.6, "Ar": 27.1, "Kr": 43.9, "Xe": 62.7}, "an_electron_keV": 96.4}, "tests_of_the_method": {"The frozen removal energy in r²SCAN on a Γ-centred 3×3 mesh": {"eV": 13.23, "difference_eV": 0.0, "difference_%": 0.0}, "The whole search in PBEsol, on the slab relaxed in it at the same lattice": {"eV": 19.05, "difference_eV": -0.22, "difference_%": -1.1, "between_eV": [18.72, 19.75], "note": "The kicks that were tried don't resolve this difference."}, "The whole search in RPBE, on the slab relaxed in it at the same lattice": {"eV": 18.0, "difference_eV": -1.26, "difference_%": -6.6, "between_eV": [17.74, 18.72]}}, "structure": {"about": "In Å, with atoms counted from 0.", "cell": [[10.652, 0.0, 0.0], [-5.326, 9.225, 0.0], [0.0, 0.0, 24.8]], "symbols": ["C", "C", "C", "C", "C", "C", "C", "C", "C", "C", "C", "C", "Si", "Si", "Si", "Si", "Si", "Si", "Si", "Si", "Si", "Si", "Si", "Si", "C", "C", "C", "C", "C", "C", "C", "C", "C", "C", "C", "C", "Si", "Si", "Si", "Si", "Si", "Si", "Si", "Si", "Si", "Si", "Si", "Si", "C", "C", "C", "C", "C", "C", "C", "C", "C", "C", "C", "C", "Si", "Si", "Si", "Si", "Si", "Si", "Si", "Si", "Si", "Si", "Si", "Si", "C", "C", "C", "C", "C", "C", "C", "C", "C", "C", "C", "C", "Si", "Si", "Si", "Si", "Si", "Si", "Si", "Si", "Si", "Si", "Si", "Si", "H", "H", "H", "H", "H", "H", "H", "H", "H", "H", "H", "H", "H", "H", "H", "H", "H", "H", "H", "H", "H", "H", "H", "H"], "positions": [[-2.663, 4.612, 3.098], [-2.663, 7.687, 3.098], [0.0, 0.0, 3.098], [0.0, 3.075, 3.098], [0.0, 6.15, 3.098], [2.663, 1.537, 3.098], [2.663, 4.612, 3.098], [2.663, 7.687, 3.098], [5.326, 0.0, 3.098], [5.326, 3.075, 3.098], [5.326, 6.15, 3.098], [7.989, 1.537, 3.098], [-1.775, 6.15, 3.729], [3.551, 0.0, 3.729], [0.888, 1.537, 3.729], [0.888, 4.612, 3.729], [0.888, 7.687, 3.729], [3.551, 3.075, 3.729], [3.551, 6.15, 3.729], [8.876, 0.0, 3.729], [6.214, 1.537, 3.729], [6.214, 4.612, 3.729], [-4.438, 7.687, 3.729], [-1.775, 3.075, 3.729], [-1.775, 6.15, 5.618], [3.551, 0.0, 5.618], [0.888, 1.537, 5.618], [0.888, 4.612, 5.618], [0.888, 7.687, 5.618], [3.551, 3.075, 5.618], [3.551, 6.15, 5.618], [8.877, 0.0, 5.618], [6.214, 1.537, 5.618], [6.214, 4.612, 5.618], [-4.438, 7.687, 5.618], [-1.775, 3.075, 5.618], [-2.663, 4.612, 6.244], [-2.663, 7.687, 6.244], [0.0, 0.0, 6.244], [0.0, 3.075, 6.244], [0.0, 6.15, 6.244], [2.663, 1.537, 6.244], [2.663, 4.612, 6.244], [2.663, 7.687, 6.244], [5.326, 0.0, 6.244], [5.326, 3.075, 6.244], [5.326, 6.15, 6.244], [7.989, 1.537, 6.244], [-2.662, 4.612, 8.13], [-2.662, 7.687, 8.13], [0.001, 0.0, 8.13], [0.001, 3.075, 8.13], [0.001, 6.15, 8.13], [2.664, 1.537, 8.13], [2.664, 4.612, 8.13], [2.664, 7.687, 8.13], [5.327, 0.0, 8.13], [5.327, 3.075, 8.13], [5.327, 6.15, 8.13], [7.99, 1.537, 8.13], [-0.887, 4.612, 8.763], [-0.887, 7.687, 8.763], [1.776, 0.0, 8.763], [1.776, 3.075, 8.763], [1.776, 6.15, 8.763], [4.439, 1.537, 8.763], [4.439, 4.612, 8.763], [4.439, 7.687, 8.763], [7.102, 0.0, 8.763], [7.102, 3.075, 8.763], [-3.55, 6.15, 8.763], [-0.887, 1.537, 8.763], [-0.887, 4.612, 10.658], [-0.887, 7.687, 10.658], [1.776, 0.0, 10.658], [1.776, 3.075, 10.658], [1.776, 6.15, 10.658], [4.439, 1.537, 10.658], [4.439, 4.612, 10.658], [4.439, 7.687, 10.658], [7.102, 0.0, 10.658], [7.102, 3.075, 10.658], [-3.55, 6.15, 10.658], [-0.887, 1.537, 10.658], [-2.662, 4.612, 11.272], [-2.662, 7.687, 11.272], [0.001, 0.0, 11.272], [0.001, 3.075, 11.272], [0.001, 6.15, 11.272], [2.664, 1.537, 11.272], [2.664, 4.612, 11.272], [2.664, 7.687, 11.272], [5.327, 0.0, 11.272], [5.327, 3.075, 11.272], [5.327, 6.15, 11.272], [7.99, 1.537, 11.272], [-2.663, 4.612, 2.0], [-2.663, 7.687, 2.0], [0.0, 0.0, 2.0], [0.0, 3.075, 2.0], [0.0, 6.15, 2.0], [2.663, 1.537, 2.0], [2.663, 4.612, 2.0], [2.663, 7.687, 2.0], [5.326, 0.0, 2.0], [5.326, 3.075, 2.0], [5.326, 6.15, 2.0], [7.989, 1.537, 2.0], [-2.662, 4.612, 12.761], [-2.662, 7.687, 12.761], [0.001, 0.0, 12.761], [0.001, 3.075, 12.761], [0.001, 6.15, 12.761], [2.664, 1.537, 12.761], [2.663, 4.612, 12.761], [2.663, 7.687, 12.761], [5.327, -0.001, 12.761], [5.327, 3.074, 12.761], [5.327, 6.149, 12.761], [7.99, 1.537, 12.761]], "held_atoms": [0, 1, 2, 3, 4, 5, 6, 7, 8, 9, 10, 11, 12, 13, 14, 15, 16, 17, 18, 19, 20, 21, 22, 23, 96, 97, 98, 99, 100, 101, 102, 103, 104, 105, 106, 107], "kicked_atoms": [72], "direction_of_the_kick": [0, 0, 1], "moves_of_over_0.2_Å_by_the_end_of_the_trial_at_19.71_eV": {"C 72": [0.14, -0.11, 5.18], "C 75": [-0.01, 0.01, 0.21], "Si 84": [-0.29, 0.03, 0.4], "Si 87": [0.21, -0.4, 0.64], "Si 88": [0.16, 0.36, 0.49], "H 108": [0.47, -0.11, 0.19], "H 110": [0.02, -0.37, 0.01], "H 111": [0.62, -1.12, 0.37], "H 112": [-0.32, -0.84, -0.12], "H 113": [0.29, -0.19, 0.01], "H 115": [0.24, 0.15, 0.02], "H 116": [-0.01, 0.31, 0.01], "H 117": [-0.18, -0.09, 0.03], "H 118": [-0.18, 0.11, 0.02]}}, "run_times": ["r²SCAN relaxation in VASP (120 atoms): 690 s on 32 vCPUs (Intel Xeon).", "single point in VASP (r²SCAN), 7 runs (119 to 120 atoms): 85 to 1,630 s each on 32 vCPUs (AMD EPYC, Intel Xeon).", "single points of a free atom or molecule in VASP, in several spin states (r²SCAN) (1 atoms): 94 s on 16 vCPUs (AMD EPYC).", "a leg of a r²SCAN trajectory in VASP, 18 runs (120 atoms): 2,668 to 5,342 s each on 32 vCPUs (AMD EPYC, Intel Xeon).", "PBEsol relaxation in VASP (120 atoms): 216 s on 32 vCPUs (AMD EPYC).", "a leg of a PBEsol trajectory in VASP, 5 runs (120 atoms): 3,385 to 4,722 s each on 32 vCPUs (AMD EPYC).", "single point in VASP (PBEsol), 2 runs (119 atoms): 344 to 644 s each on 32 vCPUs (AMD EPYC).", "single points of a free atom or molecule in VASP, in several spin states (PBEsol) (1 atoms): 13 s on 16 vCPUs (AMD EPYC).", "RPBE relaxation in VASP (120 atoms): 313 s on 32 vCPUs (AMD EPYC).", "a leg of a RPBE trajectory in VASP, 7 runs (120 atoms): 1,052 to 4,696 s each on 32 vCPUs (AMD EPYC, Intel Xeon).", "single point in VASP (RPBE), 3 runs (119 atoms): 331 to 538 s each on 32 vCPUs (AMD EPYC, Intel Xeon).", "single points of a free atom or molecule in VASP, in several spin states (RPBE) (1 atoms): 13 s on 16 vCPUs (AMD EPYC).", "single points in VASP (r²SCAN, r²SCAN+rVV10, PBEsol, RPBE), 2 runs (119 to 120 atoms): 149 to 366 s each on 32 vCPUs (Intel Xeon).", "single points of a free atom or molecule in VASP, in several spin states (r²SCAN, r²SCAN+rVV10, PBEsol, RPBE) (1 atoms): 43 s on 16 vCPUs (AMD EPYC).", "r²SCAN single point in VASP, with Bader's charges by critic2 (120 atoms): 109 s on 32 vCPUs (AMD EPYC).", "single points in VASP (r²SCAN, HSE06), 2 runs (119 to 120 atoms): 1,027 to 11,517 s each on 32 vCPUs (AMD EPYC).", "single points of a free atom or molecule in VASP, in several spin states (r²SCAN, HSE06) (1 atoms): 45 s on 16 vCPUs (AMD EPYC)."]}